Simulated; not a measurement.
{"material": "amorphous Hf₅₇Y₃₀Al₁₃ oxide", "family": "amorphous high-κ oxides", "design": {"base": "Hf", "second": "Y", "second_percent": 30, "third": "Al", "third_percent": 13, "fourth": null, "fourth_percent": 0, "nitrogen": 0}, "nominal_atomic_percent": {"Al": 4.67, "Hf": 20.47, "O": 64.09, "Y": 10.77}, "method": "One cell of this glass, which learned potentials quenched from the melt and DFT then relaxed. One cell's values scatter about the glass's. Springs kept the hot anions from pairing. So fast a quench leaves more disorder than a real glass has, and the composition may really crystallise or unmix. VASP then calculated the cells in r²SCAN+rVV10 at one k-point, without spin. A cell counts as relaxed if no force is over 0.15 eV/Å. A learned potential proposes how the ions follow a strain or a field, and directions in which it slides are pinned. That can leave one cell's modulus a fifth too high. The moduli are Voigt's averages, an upper bound. Neighbours are counted within 1.32 times the cation's usual distance to its three nearest anions, and their means are over the cations. The mean bond length averages each kind of bond's median. The formation energy is from the elements' crystals and molecules, whose runs had their own cutoff and k-meshes, with no correction. The electrons' responses are plain r²SCAN's. The spectrum is of independent electrons on a finer mesh, with the empty bands raised by HSE06's shift. Tauc's line is fitted where α is 30,000 to 200,000 per cm, and no gap is given where it ends well below the cells' lowest transitions. The index is at 633 nm, from ε∞ in a finite field, with that spectrum's dispersion.", "check_against_measurements": {"summary": "Against measurements on dense films and bulk glasses of oxides and oxynitrides, this method's mean error, and its root-mean-square error in a change, were: density 1% low and 5% (45 cases); Young's modulus 18% low and 21% (29 cases); index 1% high and 3% (34 cases); dielectric constant κ 3% low and 37% (76 cases); Tauc gap 13% low and 23% (31 cases, and 1 with no value). Over amorphous materials of all sorts, they were 1% high and 2% for 50 bond lengths, and 1% high and 13% for 53 coordination numbers. No formation energy or thermal conductivity was compared.", "properties": {"density": {"bar": "met", "least_change_taken_as_resolved": "12%"}, "Young's modulus": {"bar": "missed, with an error in a change of 21% (23% among films), against a bar of 11% and 64% for predicting no change", "least_change_taken_as_resolved": "26%"}, "refractive index": {"bar": "missed, with an error in a change of 4.1% among films, against a bar of 3.5% and 19% for predicting no change", "least_change_taken_as_resolved": "7%"}, "dielectric constant κ": {"bar": "missed, with an error in a change of 37% (45% among films), against a bar of 15% and 90% for predicting no change", "least_change_taken_as_resolved": "57%"}, "Tauc gap": {"bar": "missed, with an error in a change of 23%, against a bar of 9% and 39% for predicting no change", "least_change_taken_as_resolved": "26%"}, "mean bond length": {"bar": "missed, with an error in a change of 2.7% among films, against a bar of 2% and 22% for predicting no change", "least_change_taken_as_resolved": "4%"}, "mean coordination number": {"bar": "missed, with an error in a change of 13% (15% among films), against a bar of 10% and 69% for predicting no change", "least_change_taken_as_resolved": "17%"}}}, "atoms_in_the_cell": {"Al": 5, "Hf": 21, "O": 66, "Y": 11}, "density_g_per_cm3": 7.816, "youngs_modulus_gpa": 153.404, "mean_coordination": 6.405, "mean_bond_length_angstrom": 2.156, "formation_energy_ev_per_atom": -3.718, "static_dielectric_constant": 20.36, "refractive_index": 2.05, "tauc_gap_ev": 5.413, "bulk_modulus_gpa": 131.251, "shear_modulus_gpa": 58.766, "electronic_dielectric_constant": 4.084, "hse06_gap_between_levels_at_gamma_ev": 5.36, "failures": [], "structure_from_the_learned_potential": {"cubic_cell_side_angstrom": 10.832, "positions_angstrom": {"Al": [[8.677, 10.599, 8.193], [8.245, 10.775, 5.206], [6.177, 2.921, 0.627], [10.267, 4.508, 6.35], [0.04, 1.848, 5.433]], "Hf": [[6.753, 5.04, 6.067], [6.752, 8.197, 4.126], [2.886, 1.848, 3.261], [7.793, 5.548, 2.361], [0.577, 2.642, 8.768], [0.309, 9.844, 9.206], [2.604, 10.502, 6.567], [4.79, 3.024, 8.769], [6.259, 0.067, 2.095], [1.767, 5.647, 3.834], [10.264, 8.214, 4.066], [1.051, 7.444, 1.123], [4.913, 7.241, 1.518], [2.751, 4.563, 0.076], [3.239, 8.087, 9.624], [4.185, 7.215, 5.698], [5.242, 1.405, 5.638], [10.605, 0.151, 2.655], [10.356, 5.74, 9.392], [1.334, 7.432, 7.092], [5.749, 10.491, 8.946]], "O": [[4.718, 2.175, 10.671], [0.818, 3.108, 6.7], [7.992, 0.594, 6.77], [0.159, 4.987, 4.727], [7.273, 6.743, 0.793], [4.721, 5.189, 5.715], [10.796, 7.619, 8.675], [4.51, 4.717, 9.82], [4.826, 2.402, 3.905], [7.025, 1.931, 1.821], [10.535, 8.979, 1.87], [0.563, 3.993, 10.388], [4.003, 10.001, 9.806], [6.253, 4.435, 1.484], [0.757, 5.5, 7.624], [7.095, 4.604, 4.104], [6.704, 2.812, 5.833], [0.948, 0.684, 6.477], [7.297, 9.394, 8.335], [6.743, 0.352, 4.279], [1.138, 7.501, 3.228], [9.452, 1.338, 8.849], [1.838, 0.18, 2.2], [1.487, 8.971, 10.602], [8.528, 10.564, 2.031], [2.515, 2.791, 1.382], [10.166, 6.717, 0.404], [9.804, 3.941, 8.33], [7.36, 3.18, 10.178], [9.053, 3.998, 2.409], [4.928, 8.814, 4.57], [5.02, 7.4, 10.331], [1.969, 9.232, 8.09], [8.419, 9.036, 5.078], [2.538, 8.707, 5.659], [0.809, 2.004, 3.753], [9.953, 9.652, 7.539], [6.162, 1.515, 8.436], [4.105, 2.57, 6.859], [9.493, 0.863, 4.374], [9.295, 9.967, 10.1], [3.959, 5.465, 1.455], [9.426, 2.969, 5.728], [1.243, 0.835, 9.542], [2.09, 6.431, 10.3], [10.394, 1.557, 1.184], [8.461, 6.333, 9.011], [6.061, 6.557, 3.16], [6.317, 8.878, 2.19], [4.602, 10.697, 7.085], [6.316, 4.332, 7.947], [8.694, 5.51, 6.416], [3.224, 8.28, 1.479], [6.6, 10.721, 0.027], [3.517, 7.242, 7.78], [3.623, 6.702, 3.759], [1.376, 5.373, 1.795], [2.736, 3.858, 4.054], [2.32, 6.193, 5.775], [4.308, 0.409, 2.146], [10.581, 7.549, 5.884], [3.306, 0.479, 4.788], [2.611, 3.31, 8.921], [8.618, 7.313, 3.131], [6.459, 7.129, 5.954], [0.494, 9.852, 4.206]], "Y": [[8.027, 2.7, 7.754], [2.802, 9.315, 3.459], [2.931, 0.67, 0.297], [8.565, 1.185, 0.145], [8.73, 7.722, 7.266], [0.242, 3.464, 1.898], [4.814, 4.628, 3.421], [8.0, 2.619, 3.92], [8.566, 8.579, 0.878], [2.659, 4.231, 6.647], [6.579, 5.586, 9.908]]}}, "structure_relaxed_by_dft": {"cubic_cell_side_angstrom": 10.793, "positions_angstrom": {"Al": [[8.629, 10.552, 8.157], [8.22, 10.727, 5.191], [6.152, 2.917, 0.626], [10.238, 4.499, 6.324], [0.041, 1.839, 5.428]], "Hf": [[6.722, 5.009, 6.038], [6.734, 8.164, 4.111], [2.881, 1.837, 3.25], [7.775, 5.533, 2.349], [0.587, 2.624, 8.714], [0.296, 9.822, 9.149], [2.598, 10.467, 6.552], [4.775, 3.003, 8.735], [6.233, 0.072, 2.085], [1.771, 5.641, 3.819], [10.224, 8.188, 4.062], [1.031, 7.429, 1.121], [4.916, 7.222, 1.499], [2.736, 4.538, 0.075], [3.206, 8.063, 9.61], [4.179, 7.207, 5.694], [5.244, 1.373, 5.604], [10.56, 0.152, 2.651], [10.344, 5.717, 9.367], [1.328, 7.402, 7.064], [5.723, 10.427, 8.92]], "O": [[4.699, 2.166, 10.644], [0.822, 3.114, 6.651], [7.918, 0.586, 6.744], [0.145, 4.987, 4.687], [7.209, 6.734, 0.794], [4.705, 5.173, 5.676], [10.76, 7.603, 8.65], [4.486, 4.697, 9.777], [4.828, 2.388, 3.88], [7.008, 1.925, 1.81], [10.489, 8.953, 1.87], [0.574, 3.975, 10.355], [3.973, 9.969, 9.773], [6.241, 4.423, 1.484], [0.751, 5.476, 7.589], [7.083, 4.59, 4.081], [6.674, 2.807, 5.81], [0.928, 0.699, 6.524], [7.264, 9.332, 8.297], [6.72, 0.336, 4.255], [1.145, 7.49, 3.215], [9.425, 1.322, 8.797], [1.825, 0.172, 2.202], [1.451, 8.959, 10.565], [8.488, 10.532, 2.036], [2.511, 2.784, 1.385], [10.102, 6.67, 0.431], [9.779, 3.925, 8.314], [7.332, 3.181, 10.135], [9.02, 3.969, 2.387], [4.911, 8.802, 4.551], [5.002, 7.382, 10.267], [1.965, 9.197, 8.067], [8.402, 8.999, 5.054], [2.526, 8.675, 5.642], [0.809, 1.992, 3.753], [9.903, 9.616, 7.483], [6.152, 1.492, 8.44], [4.099, 2.529, 6.831], [9.462, 0.86, 4.368], [9.25, 9.933, 10.054], [3.953, 5.451, 1.437], [9.388, 2.952, 5.722], [1.241, 0.838, 9.521], [2.04, 6.404, 10.239], [10.363, 1.555, 1.181], [8.438, 6.309, 8.995], [6.046, 6.528, 3.145], [6.285, 8.846, 2.176], [4.592, 10.64, 7.067], [6.278, 4.31, 7.913], [8.66, 5.477, 6.401], [3.202, 8.24, 1.416], [6.578, 10.664, 0.029], [3.524, 7.23, 7.75], [3.615, 6.708, 3.734], [1.392, 5.362, 1.78], [2.727, 3.841, 4.048], [2.325, 6.171, 5.751], [4.275, 0.392, 2.157], [10.54, 7.509, 5.867], [3.289, 0.481, 4.786], [2.601, 3.287, 8.878], [8.583, 7.297, 3.11], [6.44, 7.109, 5.931], [0.495, 9.826, 4.212]], "Y": [[8.0, 2.699, 7.727], [2.807, 9.266, 3.441], [2.898, 0.646, 0.303], [8.536, 1.193, 0.143], [8.687, 7.676, 7.244], [0.25, 3.46, 1.9], [4.8, 4.614, 3.393], [7.971, 2.608, 3.896], [8.515, 8.552, 0.87], [2.675, 4.202, 6.596], [6.546, 5.573, 9.864]]}}, "run_times": ["melt and quench on the learned potential PET-MAD-S 1.6 (with VASP's single points, to correct its pressure), 6 runs (103 atoms): 6,319 to 9,198 s each on 4 vCPUs (AMD EPYC).", "r²SCAN+rVV10 relaxation in VASP, 6 runs (103 atoms): 418 to 2,037 s each on 16 vCPUs (AMD EPYC, Intel Xeon).", "r²SCAN response to a field in VASP, 4 runs (103 atoms): 1,586 to 1,818 s each on 16 vCPUs (AMD EPYC, Intel Xeon).", "r²SCAN+rVV10 force constants in VASP, 4 runs (103 atoms): 620 to 726 s each on 16 vCPUs (AMD EPYC).", "r²SCAN+rVV10 elastic constants in VASP, 6 runs (103 atoms): 1,019 to 1,832 s each on 16 vCPUs (AMD EPYC, Intel Xeon).", "HSE06 levels in VASP, 4 runs (103 atoms): 204 to 404 s each on 16 vCPUs (AMD EPYC, Intel Xeon).", "r²SCAN optical spectrum in VASP, 4 runs (103 atoms): 539 to 993 s each on 16 vCPUs (AMD EPYC)."]}